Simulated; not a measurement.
{"formula": "YTi2Rh4Al", "space_group": "R-3m", "property": "plasma frequency and Fermi velocity", "method": {"name": "r²SCAN", "program": "The DFT code and BoltzTraP2 26.3.1", "known_error": "In our tests on 28 metals, its plasma frequencies missed the measured ones by 13% in the median and were mostly too high, most of all in the magnets Fe and FeSn, at 1.7 and 2.6 times the measured."}, "notes": ["BoltzTraP2 interpolated the bands from 3818 irreducible k-points. The sums over the Fermi surface are at 300 K, without spin–orbit coupling. The plasma frequency is Drude's, unscreened. All electrons are taken to have one mean free path λ, which isn't calculated. Correlations that make electrons heavier are left out."], "structure": {"cell": {"a": 4.327, "c": 23.733}, "sites": [["Y", "3a", 0, 0, 0], ["Ti", "6c", 0, 0, 0.2405], ["Rh", "6c", 0, 0, 0.1305], ["Rh", "6c", 0, 0, 0.3949], ["Al", "3b", 0, 0, 0.5]], "relaxed_in": "r²SCAN", "starting_structure": "a calculated one from the Alexandria database"}, "values": {"plasma_frequency_eV": 3.69, "rms_fermi_velocity_1e5_m_per_s": 2.78, "resistivity_times_mean_free_path_1e-16_ohm_m2": 11.0, "lowest_plasma_frequency_eV": 3.1, "highest_plasma_frequency_eV": 3.96, "resistivity_times_mean_free_path_along_best_axis_1e-16_ohm_m2": 9.8, "resistivity_times_mean_free_path_along_worst_axis_1e-16_ohm_m2": 14.6}, "ground_state": {"method": "r²SCAN", "program": "dft", "energy_above_hull_meV_per_atom": 92, "magnetic_order": "none"}, "notes_on_the_results": {"notes": ["The plasma frequency is 3.96 eV in the ab plane and 3.10 along c, with a root mean square of 3.69. On their own k-mesh, these sums have 1.08 states per eV and atom at the Fermi level.", "The resistivity times λ is 9.80 × 10⁻¹⁶ Ω m² in the ab plane and 14.6 along c, with a harmonic mean of 11.0."]}, "run_times": {"this_property": ["r²SCAN single point with band energies, 2 runs (8 atoms, 392 k-points): 20 s (bands at 66 k-points) and 31 s (bands at 169 k-points) on 4 vCPUs (Intel Xeon).", "r²SCAN single point with band energies, 9 runs (8 atoms, 392 k-points): from 10 s (bands at 320 k-points) to 22 s (bands at 1,272 k-points) on 16 vCPUs, summing to 2.4 min.", "BoltzTraP2, band interpolation and Boltzmann transport, 4 runs (8 atoms, 4 bands): from 3 s (66 irreducible k-points) to 10 s (1,248 irreducible k-points) on 4 vCPUs (AMD EPYC), summing to 20 s.", "BoltzTraP2, band interpolation and Boltzmann transport (8 atoms, 4 bands, 3,818 irreducible k-points): 49 s on 32 vCPUs (Intel Xeon).", "Together these used 70 vCPU-minutes."]}}